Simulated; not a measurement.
{"material": "amorphous Ge₂₂Te₇₈", "family": "selector and phase-change alloys", "design": {"base": "Te", "second": "Ge", "second_percent": 22, "third": null, "third_percent": 0, "fourth": null, "fourth_percent": 0}, "nominal_atomic_percent": {"Ge": 22.0, "Te": 78.0}, "method": "One cell of this glass, which learned potentials quenched from the melt and DFT then relaxed. One cell's values scatter about the glass's. The melts were cooled under a load, which was chosen to bring six trial glasses near their measured densities. So fast a quench leaves more disorder than a real glass has, and the composition may really crystallise or unmix. VASP then calculated the cells in r²SCAN+rVV10 at one k-point, without spin. A learned potential proposes how the ions follow a strain or a field, and directions in which it slides are pinned. That can leave one cell's modulus a fifth too high. The moduli are Voigt's averages, an upper bound. Neighbours are counted within 0.4 Å of the sum of their covalent radii but not across four-membered rings, and their means are over the atoms. The mean bond length averages each kind of bond's median. The formation energy is from the elements' crystals and molecules, with no correction. The electrons' responses are plain r²SCAN's. The spectrum is of independent electrons on a finer mesh, with the empty bands raised by HSE06's shift. Tauc's line is fitted where α is 100,000 to 400,000 per cm. The index is at 1550 nm, from that spectrum alone. The index leaves out the defects' absorption, below the Tauc gap or under 0.25 eV in r²SCAN. A nearly gapless cell's index can be a fifth from the others'.", "check_against_measurements": {"summary": "Against measurements on chalcogenide films and glasses, this method's mean error, and its root-mean-square error in a change, were: density 3% low and 4% (32 cases, and 1 with no value); Young's modulus 14% low and 20% (32 cases); index 7% high and 11% (18 cases); dielectric constant κ 4% high and 24% (8 cases, and 2 with no value); Tauc gap 22% low and 29% (27 cases). Over amorphous materials of all sorts, they were 1% high and 2% for 50 bond lengths, and 1% high and 13% for 53 coordination numbers. Between like materials the Tauc gap did no better than predicting no change. There were too few cases to judge dielectric constant κ. No formation energy or thermal conductivity was compared.", "properties": {"density": {"bar": "met", "least_change_taken_as_resolved": "10%"}, "Young's modulus": {"bar": "missed, with an error in a change of 20%, against a bar of 13% and 44% for predicting no change", "least_change_taken_as_resolved": "22%"}, "refractive index": {"bar": "missed, with an error in a change of 11%, against a bar of 3.5% and 22% for predicting no change", "least_change_taken_as_resolved": "13%"}, "mean bond length": {"bar": "missed, with an error in a change of 2.7% among films, against a bar of 2% and 22% for predicting no change", "least_change_taken_as_resolved": "4%"}, "mean coordination number": {"bar": "missed, with an error in a change of 13% (15% among films), against a bar of 10% and 69% for predicting no change", "least_change_taken_as_resolved": "17%"}}, "failed": {"Tauc gap, between like materials": "an error in a change of 29%, against a bar of 9% and 24% for predicting no change"}}, "atoms_in_the_cell": {"Ge": 22, "Te": 78}, "density_g_per_cm3": 5.418, "youngs_modulus_gpa": 18.419, "mean_coordination": 2.58, "mean_bond_length_angstrom": 2.71, "formation_energy_ev_per_atom": 0.075, "bulk_modulus_gpa": 15.527, "shear_modulus_gpa": 7.072, "failures": [], "structure_from_the_learned_potential": {"cubic_cell_side_angstrom": 15.104, "positions_angstrom": {"Ge": [[13.952, 6.796, 3.413], [0.107, 12.383, 3.872], [10.57, 11.969, 3.886], [4.412, 11.525, 2.839], [11.236, 6.867, 6.163], [14.479, 3.006, 14.498], [14.928, 3.721, 8.672], [6.708, 3.832, 1.852], [8.694, 5.527, 13.574], [8.527, 2.039, 8.828], [14.73, 9.96, 1.561], [4.172, 7.411, 8.635], [9.233, 1.871, 13.574], [3.564, 2.869, 10.412], [13.89, 7.005, 14.504], [8.89, 13.592, 7.238], [10.715, 11.502, 10.468], [4.933, 9.58, 5.568], [13.972, 6.717, 10.964], [6.096, 0.459, 11.677], [7.096, 8.437, 13.488], [1.611, 14.269, 6.998]], "Te": [[8.623, 7.45, 0.296], [1.336, 6.681, 2.684], [7.405, 10.976, 12.897], [5.092, 4.933, 5.392], [12.478, 13.295, 11.29], [1.154, 9.966, 3.704], [0.143, 8.341, 9.263], [10.106, 10.55, 12.847], [9.502, 14.873, 2.209], [8.448, 12.253, 9.469], [0.655, 3.789, 2.333], [1.569, 0.927, 14.918], [2.502, 7.081, 10.608], [12.922, 4.435, 3.083], [14.417, 1.165, 1.464], [1.506, 14.534, 4.368], [0.314, 5.484, 12.731], [0.705, 9.153, 14.404], [13.57, 12.563, 5.891], [4.567, 8.619, 14.148], [13.986, 10.886, 12.979], [7.016, 3.567, 14.347], [8.265, 12.159, 5.105], [13.893, 12.461, 1.541], [11.535, 14.868, 13.616], [5.06, 8.976, 3.016], [10.343, 11.49, 1.305], [3.927, 12.418, 11.777], [10.97, 4.231, 6.091], [5.331, 13.936, 9.714], [0.358, 13.203, 13.768], [8.188, 1.088, 4.235], [6.963, 0.325, 7.491], [10.605, 0.858, 9.767], [3.978, 5.94, 14.355], [3.242, 2.956, 1.148], [11.804, 14.251, 4.069], [4.447, 5.225, 11.608], [7.112, 2.745, 10.871], [6.479, 13.005, 1.996], [13.875, 1.926, 7.042], [4.352, 12.15, 5.402], [0.508, 11.312, 10.015], [5.867, 9.271, 9.324], [13.81, 7.312, 5.97], [12.231, 7.86, 12.511], [7.122, 9.004, 6.906], [2.176, 11.812, 7.71], [10.784, 4.192, 12.667], [1.568, 4.955, 7.173], [2.874, 8.329, 6.584], [8.85, 4.631, 3.06], [14.627, 14.831, 8.471], [12.095, 10.249, 5.061], [1.563, 13.843, 11.283], [2.367, 2.785, 5.702], [12.118, 9.852, 8.976], [4.672, 5.371, 2.388], [12.604, 8.426, 1.836], [3.441, 0.993, 7.553], [5.859, 1.482, 2.782], [7.583, 14.396, 13.415], [10.666, 2.039, 0.904], [13.283, 1.598, 12.463], [8.582, 4.381, 7.557], [5.4, 5.118, 8.264], [11.013, 0.044, 7.138], [0.901, 2.644, 10.77], [3.954, 1.461, 12.713], [7.822, 10.44, 1.877], [4.973, 13.147, 14.632], [2.678, 12.136, 1.064], [12.814, 5.079, 9.298], [10.081, 8.066, 4.169], [7.499, 6.384, 4.814], [10.302, 7.762, 8.514], [7.778, 6.845, 11.534], [12.101, 4.647, 0.147]]}}, "structure_relaxed_by_dft": {"cubic_cell_side_angstrom": 15.241, "positions_angstrom": {"Ge": [[14.084, 6.976, 3.646], [0.028, 12.725, 3.731], [10.5, 12.077, 3.829], [4.402, 11.775, 3.08], [11.306, 7.094, 6.439], [14.251, 3.113, 14.602], [14.984, 3.609, 8.823], [6.799, 3.985, 1.74], [8.708, 5.545, 13.614], [8.521, 2.122, 8.818], [14.988, 10.072, 1.671], [4.237, 7.299, 8.897], [9.525, 1.996, 14.086], [3.534, 2.5, 10.297], [14.393, 6.962, 14.963], [9.01, 13.802, 7.102], [11.091, 11.627, 10.281], [4.973, 9.728, 5.856], [14.245, 6.346, 11.387], [6.101, 0.199, 11.658], [7.331, 8.553, 13.508], [1.545, 14.542, 6.841]], "Te": [[8.836, 7.464, 0.141], [1.384, 6.734, 3.146], [7.699, 11.047, 12.918], [5.005, 4.929, 5.513], [12.96, 13.275, 11.273], [1.01, 10.284, 3.96], [0.317, 7.765, 9.642], [10.42, 11.055, 12.779], [9.348, 15.033, 1.759], [8.774, 12.437, 9.356], [0.614, 4.043, 2.352], [1.655, 1.121, 0.035], [2.807, 6.974, 11.191], [13.009, 4.619, 3.255], [14.452, 1.345, 1.389], [1.63, 14.739, 4.193], [0.737, 5.396, 13.139], [0.986, 9.188, 14.712], [13.5, 13.172, 5.571], [4.914, 9.083, 14.379], [14.399, 10.681, 13.175], [7.108, 3.529, 14.381], [8.187, 12.274, 5.047], [14.102, 12.551, 1.305], [11.488, 14.737, 13.268], [4.884, 9.217, 3.264], [10.245, 11.28, 1.347], [4.15, 12.14, 11.375], [10.969, 4.492, 6.238], [5.483, 13.868, 9.587], [0.509, 13.159, 13.892], [7.488, 0.581, 3.704], [7.086, 0.393, 7.371], [10.688, 0.928, 9.551], [4.034, 6.481, 14.783], [3.076, 3.477, 0.83], [11.633, 14.435, 3.674], [4.488, 4.774, 11.55], [7.105, 2.538, 10.965], [6.65, 12.835, 1.993], [13.994, 1.959, 7.01], [4.528, 12.401, 5.67], [0.294, 11.87, 9.721], [5.993, 9.183, 9.514], [13.873, 7.535, 6.179], [12.724, 7.807, 12.955], [7.216, 9.039, 7.069], [2.074, 12.036, 7.472], [10.825, 4.167, 12.947], [1.431, 5.091, 7.482], [2.942, 8.431, 6.898], [8.85, 4.342, 3.332], [14.729, 14.942, 8.421], [12.011, 10.581, 5.291], [1.876, 13.736, 11.305], [2.174, 3.044, 5.738], [12.632, 9.637, 9.312], [5.125, 6.019, 2.056], [12.84, 8.592, 1.973], [3.413, 1.094, 7.325], [5.383, 1.826, 2.319], [7.567, 14.532, 13.545], [10.661, 2.321, 1.325], [13.108, 1.651, 12.576], [8.511, 4.523, 7.65], [5.268, 4.87, 8.298], [11.08, 0.22, 6.912], [0.902, 2.481, 10.844], [3.746, 0.91, 12.578], [7.788, 10.149, 1.989], [5.102, 13.487, 14.994], [2.725, 12.479, 1.304], [12.872, 4.745, 9.815], [10.094, 8.406, 4.554], [7.366, 6.291, 4.774], [10.585, 7.809, 8.897], [7.744, 6.84, 11.582], [12.178, 4.826, 0.367]]}}, "run_times": ["melt and quench on a learned NEP in LAMMPS, and an anneal on PET-MAD-S 1.6, 6 runs (100 atoms): 692 to 1,194 s each on 4 vCPUs (AMD EPYC, Intel Xeon).", "r²SCAN+rVV10 relaxation in VASP, 6 runs (100 atoms): 1,185 to 2,951 s each on 16 vCPUs (AMD EPYC, Intel Xeon).", "r²SCAN response to a field in VASP, with no result, 3 runs: 76 to 128 s each on 16 vCPUs (Intel Xeon).", "r²SCAN+rVV10 elastic constants in VASP, 6 runs (100 atoms): 833 to 1,439 s each on 16 vCPUs (AMD EPYC, Intel Xeon).", "HSE06 levels in VASP, 4 runs (100 atoms): 172 to 254 s each on 16 vCPUs (AMD EPYC, Intel Xeon).", "r²SCAN optical spectrum in VASP, 4 runs (100 atoms): 440 to 545 s each on 16 vCPUs (AMD EPYC, Intel Xeon).", "r²SCAN response to a field in VASP (100 atoms): 3,956 s on 16 vCPUs (AMD EPYC)."]}